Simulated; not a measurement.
{"formula": "RaLa2Cr2TiO9", "space_group": "Cmmm", "property": "refractive index and optical absorption", "method": {"name": "r²SCAN+U by independent particles, moved to HSE06's gap, without excitons, local fields, phonons or spin–orbit coupling", "program": "dft", "known_error": "We have no test on magnets, and in our tests on 54 other crystals with direct gaps over 1.2 eV, it missed the refractive index measured below the gap by 3% on average."}, "notes": ["In a magnet one shift for all transitions is crude, and those within an ion's own shell, which colour many such crystals, are missing. r²SCAN+U misplaces the f levels of La, so the transitions from or to them are unreliable.", "The onsets share the error of HSE06's gap. In our tests on 44 magnetic insulators of 3d metals, HSE06 missed the measured gap, mostly an edge of absorption, by 0.7 eV on average, and was usually too wide.", "The remaining notes are on the crystal's structure and ground state.", "Nearly all the compounds of Ra from which the hull is built are copies of like elements' compounds, so a missing competing phase is likelier than usual.", "In our tests on oxides, the gap in r²SCAN with a U missed measured ones by 0.5 eV on average, and was about as often too wide as too narrow.", "r²SCAN+U can choose the wrong magnetic order, or give one to a crystal that really has none."], "structure": {"cell": {"a": 5.617, "b": 16.598, "c": 3.929}, "sites": [["Ra", "2a", 0, 0, 0], ["La", "4i", 0, 0.3287, 0], ["Cr", "4j", 0, 0.168, 0.5], ["Ti", "2c", 0.5, 0, 0.5], ["O", "2b", 0.5, 0, 0], ["O", "4f", 0.25, 0.25, 0.5], ["O", "4i", 0, 0.1755, 0], ["O", "8q", 0.2345, 0.4124, 0.5]], "relaxed_in": "r²SCAN+U (U = 1 eV on Cr and 1.4 eV on Ti)", "starting_structure": "a guess, made by putting other elements into another crystal's structure, with its cell estimated from like compounds, by learned potentials and a fit to DFT's volumes"}, "values": {"refractive_index_at_long_wavelengths": 2.26, "electronic_permittivity": 5.11, "refractive_index_at_589_nm": 2.34, "refractive_index_at_589_nm_by_polarisation": {"along a": 2.33, "along b": 2.36, "along c": 2.32}, "birefringence_at_long_wavelengths": 0.031, "birefringence_at_589_nm": 0.042, "abbe_number": 22, "onset_of_direct_absorption_at_1_per_μm_eV": 3.49, "onset_above_band_gap_eV": 0.04, "onset_of_direct_absorption_at_10_per_μm_eV": 3.95, "direct_absorption_at_589_nm_per_μm": 0, "efficiency_of_an_ideal_solar_cell_0.5_μm_thick_by_direct_absorption_percent": 1.3}, "ground_state": {"method": "r²SCAN+U", "program": "dft", "energy_above_hull_meV_per_atom": 26, "magnetic_order": "antiferromagnetic"}, "notes_on_the_results": {"notes": ["Every transition is moved up by 1.16 eV, which makes the least direct gap 3.45 eV, as in HSE06. That is also its band gap.", "The transition across r²SCAN+U's least direct gap is weak: its Kane energy 2|p|²/m is 0.05 eV, as a mean over polarisations (0.00 along a, 0.16 along b and 0.00 along c). The first transition at that point whose mean Kane energy is 1 eV or more lies 1.87 eV higher.", "Some polarisation reaches 1 per μm at 3.47 eV, and at 3.60 eV all of them do, a spread of 0.13 eV. By axis, it is first reached at 3.49 eV along a, 3.47 eV along b and 3.60 eV along c.", "Up to 10 eV, the mean ε₂, smoothed by 0.1 eV, has peaks of 2.3 at 4.2 eV, 6.4 at 6.1 eV and 6.0 at 9.0 eV."]}, "run_times": {"this_property": ["HSE06 single point with band energies (30 atoms, 15 k-points, bands at 1 k-point, spin-polarised): 42 s on 32 vCPUs (Intel Xeon).", "r²SCAN+U single point with independent-particle optics, 2 runs (30 atoms, 120 k-points, spin-polarised): 69 s (1 k-point for the optics, 130 empty bands) and 32 min (171 empty bands, k·p interpolation between the k-points) on 16 vCPUs (Intel Xeon).", "Together these used 9.2 vCPU-hours."]}}